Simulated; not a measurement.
{"formula": "La4RuAg3", "space_group": "P4/mmm", "property": "a calculation that gave no result", "of": {"calculation": "the spins' linear response", "settings": {"transition": "Néel", "functional": "r2SCAN"}}, "method": {"name": "the spins' linear response, for the crystal as relaxed in r²SCAN", "program": "dft"}, "caution": "The crystal's structure or ground state is in some doubt; see the notes after the results.", "structure": {"cell": {"a": 3.653, "c": 15.759}, "sites": [["La", "2g", 0, 0, 0.1077], ["La", "2g", 0, 0, 0.3703], ["Ru", "1c", 0.5, 0.5, 0], ["Ag", "1d", 0.5, 0.5, 0.5], ["Ag", "2h", 0.5, 0.5, 0.2437]], "relaxed_in": "r²SCAN", "starting_structure": "a calculated one from the Alexandria database"}, "ground_state": {"method": "r²SCAN", "program": "dft", "energy_above_hull_meV_per_atom": 68, "magnetic_order": "antiferromagnetic", "kind_of_order_is_decided_in_this_method": false}, "notes_on_the_results": {"notes": ["The calculation in r²SCAN gave no ordering temperature. The response couldn't be completed, as happens where a moment dies on the finer mesh or the state is unstable, so there are no values.", "The remaining notes are on the crystal's structure and ground state.", "The magnetic order is undecided, since the lowest states are too close to rank with confidence. DFT often gives a metal weak moments that the real one lacks, so this one's may not be real.", "The ground state leaves out spin–orbit coupling, which is strong on Ru, and can change or remove the moments, and with them the order and any gap."]}, "run_times": {"this_calculation": ["r²SCAN single point (16 atoms, 64 k-points, spin-polarised, light settings): 49 s on 4 vCPUs (AMD EPYC).", "r²SCAN single point with exchange couplings, stopped by an error (16 atoms, 242 k-points, spin-polarised): 6.5 min on 16 vCPUs (AMD EPYC).", "Together these used 1.8 vCPU-hours."]}}